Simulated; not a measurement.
{"formula": "NaF", "space_group": "Fm-3m", "property": "sound speeds, the Debye temperature, and rough estimates of the thermal conductivity", "method": {"name": "Christoffel's equation for sound, starting from the crystal as relaxed in revPBE", "program": "dft", "run_in": "revPBE", "by_quantity": ["Debye temperature, longitudinal speed of sound, transverse speed of sound: revPBE, from the elastic constants"], "in_general": "The elastic constants, from strained cells in the ground state's own method, give the speeds and the Debye temperature. Cahill's model gives the conductivity of a glass, and Slack's formula a rough one for the crystal, with no scattering calculated and the anharmonicity guessed from Poisson's ratio. In our test on 51 measured crystals, with r²SCAN's elastic constants, Slack's was typically off by a factor of 2.6, either way. The ground state's own program gives the stresses. Our own scripts fit the elastic constants to them, and apply the published formulas."}, "values": {"longitudinal_sound_speed_of_a_polycrystal_in_km/s": 5.35, "shear_sound_speed_of_a_polycrystal_in_km/s": 3.2, "Debye_mean_of_the_sound_speeds_in_km/s": 3.54, "highest_sound_speed_in_any_direction_in_km/s": 5.36, "lowest_sound_speed_in_any_direction_in_km/s": 3.19, "acoustic_impedance_of_a_polycrystal_in_MRayl": 13.5, "Debye_temperature_from_the_elastic_constants_in_K": 439, "least_lattice_thermal_conductivity_at_300_K_by_Cahill's_model_in_W/(m_K)": 1.0, "lattice_thermal_conductivity_at_300_K_by_Slack's_formula_in_W/(m_K)": 15.5}, "structure": {"cell": {"a": 4.802}, "sites": [["Na", "4a", 0, 0, 0], ["F", "4b", 0.5, 0.5, 0.5]], "relaxed_in": "revPBE", "starting_structure": "a measured one from the Crystallography Open Database"}, "notes_on_the_results": {"notes": ["Sound, from the elastic constants by the DFT code's revPBE: in a polycrystal 5.35 km/s lengthwise and 3.20 in shear, from a bulk modulus of 37.7 GPa, a shear modulus of 25.8 GPa and a density of 2.52 g/cm³. Its acoustic impedance is 13.5 MRayl.", "The three waves' speeds in km/s are 5.36, 3.19 and 3.19 along a. Over all directions they range from 3.19 to 5.36.", "Debye temperature: 439 K, from a mean speed of 3.54 km/s, which is over the single crystal's directions and weights the slowest waves most.", "Cahill's model gives 1.00 W/(m K) at 300 K for the conductivity that its lattice would have as a glass, which is roughly the least that it could have.", "Slack's formula gives 16 W/(m K) at 300 K, for 2 atoms in the primitive cell and a Grüneisen parameter of 1.37, which is only guessed from Poisson's ratio, 0.22. No scattering of phonons was calculated."]}, "run_times": {"this_calculation": ["revPBE relaxation in a fixed cell for the elastic constants, 2 runs (2 atoms, 9×9×9 k-mesh, 1 step): 1 s each on 4 vCPUs (Intel Xeon)."]}}